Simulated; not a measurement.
{"series": "Guests put into the same voids of amorphous Ta₃₆Si₁₄N₅₀, in which only the guest changes", "guest": "Mg", "host": "amorphous Ta₃₆Si₁₄N₅₀", "what": "One extra Mg atom, put in turn into each cell's roomiest void and the roomiest that lies 4.5 Å or more from that, and the lowest way that was found out of the place in which it comes to rest. That can be the site of a host atom, which it has pushed away. These are single hops, often uphill or with neighbours moving too, and not a path across the film.", "method": "Plane-wave PAW DFT in our DFT code, in neutral cells at the host's own lattice, with a Gaussian smearing of 0.1 eV and no vibrational terms. r²SCAN relaxed the atoms to about 0.025 eV/Å, and ran climbing-image elastic bands to 0.06, at the one k-point (¼, ¼, ¼) and without the program's default test that a top has only one unstable direction. Its energies are single points with a search for lower electronic states, on a shifted 2×2×2 mesh, with a smooth cutoff centred on 510 eV, and are extrapolated to no smearing. PBEsol and RPBE have the same structures, scaled to the host's volume in that functional, with no relaxation or search of their own, so a very low barrier can come out negative. They start from r²SCAN's state, or for a foreign guest from V to Ni afresh, with a moment on it.", "search": "The learned potential PET-MAD-S 1.6 let the guest fall, up to six times, to any lower state that it found within 2 Å or behind a barrier under 0.3 eV. It then pulled it in up to 16 directions until it rested in a well 2 Å or more away, and relaxed up to six of those paths. r²SCAN ran up to four of the lowest. From r²SCAN's start, another learned potential then made bands to up to 32 points around the guest, and r²SCAN ran up to three of the lowest. Where r²SCAN met a lower start, both searches proposed again from there, for up to six rounds in all. r²SCAN's lowest band from the last start that moves the guest 1.8 Å or more is given, with any that ends in a well preferred. In 2 of the voids a like guest's result pointed to a much lower path or site, so its path, or its whole structure with this guest in its place, was tried too, with more rounds from any lower start. ", "definitions": "The solution energy is the cell's with the guest, less the host's and that of an atom of the guest's element. Where the host relaxed to a lower state once the guest was taken out, that state is the reference (host_settled_by_eV). The barrier is the path's top over its start, and the top over the element is the sum of those two. Any settling of the glass along the path counts in its top and end. Where the guest's resting place includes the chief moves of a still lower state, which the same cell reached once a guest was taken out in another run, that one is the reference (host_settled_in_another_run_by_eV). An element's reference is its crystal, relaxed in each functional: hexagonal close-packed Mg. A rate is (kT/h) exp(−barrier/kT), with that prefactor assumed, for a guest that is already at the start. It ignores the hop back, and so is no rate of diffusion. Neighbours lie within 0.45 Å of the sum of the two covalent radii. Charges and volumes are Bader's, and are null where the program warned of unstable basins at or beside the guest, and for Be, whose charges proved erratic. Moments are Hirshfeld's, and in a host that is otherwise no magnet a small one on the cell alone may be an artefact. atoms_near lists those within 3.6 Å of the guest, by their x, y and z from it in Å. band is at the one k-point, and gives each image's distance of the guest from its start in Å, and its energy in eV. Of the other bands, an unfinished one was usually stopped as too high, so its top is no saddle, and one to no well ends under 0.05 eV below its top. band's_warnings are the program's own codes. estimated_change_at_a_relaxed_volume_eV comes from the pressures and the bulk modulus, and isn't included in any value.", "lab_check": "This missed its check. It rests on three loose measurements of Cu's activation energy, with a mark of 25% on average. The last probably includes the energy of solution, and our mean top over the element is 58% under it. We found no value that we could use for amorphous Ta–N, Ta–Si–N, Ti–Si–N, W–N or a carbide. In 32 scored cases in metallic glasses the same barrier was on average 53% off, and too low in all. So these single hops' barriers and rates shouldn't be taken for those of long-range diffusion. No solution energy was checked.", "known_errors": "Sites differ, so in nitrides and carbides a case's mean solution energy has a standard error of about 0.24 eV (34% of its typical size), and its mean barrier one of 0.23 eV (18%). In other hosts those are 0.16 eV (26%) and 0.18 eV (16%). A missed path leaves a barrier too high, and a missed site leaves a solution energy too high and usually its barrier too low. A settling of the glass that no run exposed counts as binding, and leaves a solution energy too low. The later rounds of the search lowered the first round's top by over 0.1 eV in 161 of 791 voids. In 5% of hops the motion across the top is chiefly the host's, so the barrier of the guest's own step may differ. In 15 cases, a search twice as hard from another seed moved 90 solution energies by a mean of 0.24 eV (31% of their mean size): 22 down and 14 up by over 0.1 eV, and at worst by 2.0. It moved 88 barriers by a mean of 0.29 eV (22% of their mean size): 22 down and 24 up by over 0.1 eV, and at worst by 2.5. It moved those 15 cases' mean barriers by a mean of 0.16 eV (12% of their mean size). Going from the one k-point to the mesh moved 1309 barriers of voids and vacancies by a mean of 0.05 eV (5% of their mean size), and a 3×3×3 mesh then moved 16 voids' barriers by a mean of 0.02 eV (1% of their mean size). VASP's r²SCAN, on the same structures, differed from 23 barriers by a mean of 0.005 eV (0.5% of their mean size). The test of a top's order left 13 voids' barriers unchanged, 12 of them in metallic glasses. Three more, in trial cells of nitrides, gave no comparison, as the repeat found a lower start. No larger cell was tried.", "the_host": {"cells": "3 periodic cells with no surface, chosen from four or five for a low energy and no strong Bragg peak, though so small a cell can be partly ordered or demixed. Learned potentials quenched them from the melt (NEP89, under 1 GPa, at about 500 K/ps; PET-MAD-S 1.6 at about 200 K/ps), with springs to keep hot anions from pairing. The learned PET-MAD-S 1.6 annealed each briefly and kept whichever of 320 or more local disturbances, swaps of unlike atoms among them, lowered it, and r²SCAN relaxed it to about zero stress. Such a glass can still settle further, and a deposited film can be more porous, less pure or crystalline.", "atoms_in_a_cell": {"N": 56, "Si": 16, "Ta": 40}, "in_r²SCAN_without_spin": {"density_g_cm3": 10.23, "one_cell's_rough_bulk_modulus_GPa": 190, "states_at_the_Fermi_level_per_eV_and_atom": 0.2}}, "over_the_voids": {"solution_energy_eV": {"count": 6, "mean": {"r²SCAN": -0.8, "PBEsol": -0.96, "RPBE": -0.51}, "r²SCAN's_range": [-1.05, -0.49], "r²SCAN's_standard_error": 0.08, "methods'_agreement_beyond_0.05_eV": {"on_each_member's_sign": {"agree": 6, "disagree": 0}, "on_each_pair's_order": {"agree": 8, "disagree": 4, "too_close_to_tell": 3}}}, "barrier_eV": {"count": 6, "mean": {"r²SCAN": 2.03, "PBEsol": 1.8, "RPBE": 1.83}, "r²SCAN's_range": [0.86, 2.86], "r²SCAN's_standard_error": 0.33, "methods'_agreement_beyond_0.05_eV": {"on_each_member's_sign": {"agree": 6, "disagree": 0}, "on_each_pair's_order": {"agree": 14, "disagree": 0, "too_close_to_tell": 1}}}, "top_over_the_element_eV": {"count": 6, "mean": {"r²SCAN": 1.23, "PBEsol": 0.84, "RPBE": 1.33}, "r²SCAN's_range": [-0.19, 2.37], "r²SCAN's_standard_error": 0.4, "methods'_agreement_beyond_0.05_eV": {"on_each_member's_sign": {"agree": 5, "disagree": 1}, "on_each_pair's_order": {"agree": 14, "disagree": 0, "too_close_to_tell": 1}}}}, "voids": [{"cell": 1, "doubts": ["Some of these results are doubtful; see the notes after them."], "solution_energy_eV": {"r²SCAN": -1.05, "PBEsol": -1.09, "RPBE": -0.68}, "barrier_eV": {"r²SCAN": 0.86, "PBEsol": 0.77, "RPBE": 0.79}, "top_over_the_element_eV": {"r²SCAN": -0.19, "PBEsol": -0.32, "RPBE": 0.1}, "end_over_start_eV": {"r²SCAN": 0.86, "PBEsol": 0.79, "RPBE": 0.8}, "log10_of_the_hop's_rate_per_s": {"100 °C": {"r²SCAN": 1.2, "PBEsol": 2.5, "RPBE": 2.3, "spread": 1.3}, "400 °C": {"r²SCAN": 6.7, "PBEsol": 7.4, "RPBE": 7.3, "spread": 0.7}}, "in_r²SCAN": {"start's_distance_from_the_void_Å": 1.8, "at_the_start": {"neighbours": {"N": {"count": 4, "shortest_Å": 2.03, "mean_Å": 2.16}, "Si": {"count": 2, "shortest_Å": 2.86, "mean_Å": 2.88}, "Ta": {"count": 1, "shortest_Å": 2.73, "mean_Å": 2.73}}, "charge_e": 1.71, "volume_Å³": 5.6, "moment_μB": 0.0, "atoms_near": "N 0.07 -1.06 -1.74; N -1.15 -0.88 1.50; N -0.33 2.09 0.52; N 2.23 0.38 0.59; Ta 1.24 1.52 1.90; Si -2.69 -0.49 0.86; Si 0.79 -2.53 -1.14; Si 1.07 -0.01 -2.81; N 0.52 -2.95 0.52; N -2.94 1.15 0.45; Si -1.96 2.51 0.86; N 2.46 0.81 -2.15; N -3.29 -1.24 -0.64; Ta 2.98 1.89 -0.63"}, "host_atoms_displaced_over_1_Å_at_the_start": {}, "rise_in_the_cell's_pressure_on_insertion_GPa": -0.19, "estimated_change_at_a_relaxed_volume_eV": {"solution_energy": 0.0, "barrier": 0.0}, "at_the_top": {"neighbours": {"N": {"count": 4, "shortest_Å": 2.0, "mean_Å": 2.17}, "Si": {"count": 1, "shortest_Å": 2.78, "mean_Å": 2.78}, "Ta": {"count": 5, "shortest_Å": 2.77, "mean_Å": 3.08}}, "charge_e": 1.71, "volume_Å³": 5.4, "moment_μB": 0.0, "atoms_near": "N -0.46 -1.81 -0.70; N -2.03 0.22 0.43; N 1.29 1.55 -0.61; N 2.32 -0.69 0.55; Ta 0.14 2.71 0.58; Si -0.22 -1.39 -2.40; N 1.00 1.44 2.16; Ta -2.07 -1.84 0.95; Ta 2.72 0.01 -1.27; Si 2.31 0.43 1.87; N 1.50 -1.31 -2.28; N -0.95 0.04 -3.01; N -0.91 -1.34 2.76; Ta 1.73 -2.70 -0.47; Ta -2.21 0.45 2.64; N -1.30 2.42 2.16; Si -3.51 0.65 -0.36"}, "moving_most_across_the_top": "the guest", "at_the_end": {"neighbours": {"N": {"count": 4, "shortest_Å": 2.02, "mean_Å": 2.16}, "Si": {"count": 2, "shortest_Å": 2.85, "mean_Å": 2.87}, "Ta": {"count": 5, "shortest_Å": 2.78, "mean_Å": 3.05}}, "charge_e": 1.71, "volume_Å³": 5.2, "moment_μB": 0.0}, "jump_Å": 2.17, "neighbours_left_behind": 3, "other_atoms_that_moved_over_1_Å": [], "band": [[0.0, 0.0], [0.4, 0.09], [0.8, 0.13], [1.2, 0.36], [1.6, 0.74], [2.0, 0.85], [2.2, 0.84]], "other_bands'_tops_eV": ["0.85 (to no well)", "0.85 (to no well)", "1.77 (to no well)"], "moved_with_spin": false, "rise_in_the_cell's_pressure_from_start_to_top_GPa": 0.17}, "notes_on_the_results": {"doubts": ["The end lies under 0.05 eV below the top, on the band or in the single points, so the guest may fall straight back."]}}, {"cell": 1, "doubts": ["Some of these results are doubtful; see the notes after them."], "solution_energy_eV": {"r²SCAN": -0.95, "PBEsol": -0.94, "RPBE": -0.54}, "barrier_eV": {"r²SCAN": 2.38, "PBEsol": 2.19, "RPBE": 2.22}, "top_over_the_element_eV": {"r²SCAN": 1.43, "PBEsol": 1.26, "RPBE": 1.68}, "end_over_start_eV": {"r²SCAN": 1.65, "PBEsol": 1.46, "RPBE": 1.49}, "log10_of_the_hop's_rate_per_s": {"100 °C": {"r²SCAN": -19.2, "PBEsol": -16.8, "RPBE": -17.1, "spread": 2.4}, "400 °C": {"r²SCAN": -4.7, "PBEsol": -3.3, "RPBE": -3.5, "spread": 1.4}}, "host_settled_by_eV": {"r²SCAN": 0.47}, "in_r²SCAN": {"start's_distance_from_the_void_Å": 0.6, "at_the_start": {"neighbours": {"N": {"count": 5, "shortest_Å": 2.02, "mean_Å": 2.12}, "Si": {"count": 2, "shortest_Å": 2.72, "mean_Å": 2.74}, "Ta": {"count": 6, "shortest_Å": 2.87, "mean_Å": 3.11}}, "charge_e": 1.71, "volume_Å³": 4.7, "moment_μB": 0.0, "atoms_near": "N 0.68 -0.13 -1.89; N -1.72 0.19 1.13; N -0.44 1.99 -0.50; N 0.74 -1.44 1.37; N 2.04 0.87 0.66; Si 0.45 1.69 -2.09; Si 2.02 -0.40 1.82; N -2.29 -0.83 -1.35; Ta -0.73 -0.82 2.65; Ta -0.76 -1.66 -2.30; Ta 2.71 0.33 -1.32; Si -3.05 -0.05 0.04; N 0.30 -2.85 -1.09; Ta -1.25 2.09 1.94; Ta 1.36 2.97 0.11; N 1.18 0.17 3.22; Ta 0.06 -3.35 0.86; N -1.64 -2.54 1.83; N 3.02 -1.66 -0.96"}, "host_atoms_displaced_over_1_Å_at_the_start": {"N": 1}, "rise_in_the_cell's_pressure_on_insertion_GPa": 0.84, "estimated_change_at_a_relaxed_volume_eV": {"solution_energy": -0.02, "barrier": -0.01}, "at_the_top": {"neighbours": {"N": {"count": 4, "shortest_Å": 1.95, "mean_Å": 2.11}, "Si": {"count": 2, "shortest_Å": 2.51, "mean_Å": 2.51}, "Ta": {"count": 5, "shortest_Å": 2.62, "mean_Å": 2.96}}, "charge_e": 1.69, "volume_Å³": 4.8, "moment_μB": 0.0, "atoms_near": "N 0.06 -0.53 1.88; N -0.57 1.35 -1.37; N 1.75 -0.69 -0.96; N 0.15 2.08 1.09; Si -1.30 2.14 0.08; Si -1.73 -0.39 1.79; Ta 1.08 0.62 -2.31; N -2.30 0.93 0.88; Ta 1.98 -1.50 1.13; N -0.59 -1.05 -2.53; N 0.58 -2.90 0.17; N -2.30 -1.83 0.89; Ta 1.13 1.18 2.60; Ta 0.86 -2.41 -1.71; Ta -2.15 0.34 -2.44; N 2.87 0.26 1.72"}, "moving_most_across_the_top": "the guest", "at_the_end": {"neighbours": {"N": {"count": 5, "shortest_Å": 2.13, "mean_Å": 2.19}, "Si": {"count": 1, "shortest_Å": 2.46, "mean_Å": 2.46}, "Ta": {"count": 5, "shortest_Å": 2.76, "mean_Å": 2.91}}, "charge_e": 1.7, "volume_Å³": 4.7, "moment_μB": 0.0}, "jump_Å": 3.76, "neighbours_left_behind": 11, "other_atoms_that_moved_over_1_Å": [], "band": [[0.0, 0.0], [0.3, 0.09], [0.8, 0.49], [1.5, 1.39], [2.1, 2.06], [2.7, 2.33], [3.4, 1.85], [3.8, 1.61]], "other_bands'_tops_eV": ["2.33", "2.34", "2.92 (unfinished)", "2.92 (unfinished)", "3.16 (unfinished)", "3.18 (unfinished)"], "proposed_paths_that_gave_no_band": 1, "moved_with_spin": false, "rise_in_the_cell's_pressure_from_start_to_top_GPa": 0.12}, "notes_on_the_results": {"doubts": ["The host settled by 0.5 eV around this guest, so its cell is no longer quite the one that other guests met."]}}, {"cell": 2, "doubts": ["Some of these results are doubtful; see the notes after them."], "solution_energy_eV": {"r²SCAN": -0.85, "PBEsol": -1.3, "RPBE": -0.51}, "barrier_eV": {"r²SCAN": 1.87, "PBEsol": 1.62, "RPBE": 1.66}, "top_over_the_element_eV": {"r²SCAN": 1.02, "PBEsol": 0.32, "RPBE": 1.15}, "end_over_start_eV": {"r²SCAN": 1.11, "PBEsol": 0.82, "RPBE": 0.98}, "log10_of_the_hop's_rate_per_s": {"100 °C": {"r²SCAN": -12.3, "PBEsol": -9.0, "RPBE": -9.5, "spread": 3.3}, "400 °C": {"r²SCAN": -0.8, "PBEsol": 1.0, "RPBE": 0.7, "spread": 1.8}}, "host_settled_by_eV": {"r²SCAN": 0.87}, "in_r²SCAN": {"start's_distance_from_the_void_Å": 0.6, "at_the_start": {"neighbours": {"N": {"count": 5, "shortest_Å": 2.0, "mean_Å": 2.24}, "Si": {"count": 1, "shortest_Å": 2.65, "mean_Å": 2.65}, "Ta": {"count": 5, "shortest_Å": 2.91, "mean_Å": 3.14}}, "charge_e": null, "moment_μB": 0.0, "atoms_near": "N 0.74 -0.20 1.84; N 1.94 0.98 -0.58; N -0.69 2.06 -0.67; N 1.51 -1.56 -0.74; N -1.95 -1.00 0.98; Si 0.68 -1.29 -2.21; N -0.96 -1.89 -1.95; Ta 0.64 1.49 -2.42; Ta -0.68 -1.57 2.49; Ta 2.39 1.04 1.55; Si 2.94 -0.55 -0.78; Si -1.44 2.67 0.78; N -1.23 0.74 -3.00; N -0.94 2.18 2.35; N 0.64 -2.86 1.62; Ta -2.62 -2.05 -0.53; Ta -2.65 1.47 -1.48; N -2.94 1.90 0.50"}, "host_atoms_displaced_over_1_Å_at_the_start": {"N": 1}, "rise_in_the_cell's_pressure_on_insertion_GPa": -0.73, "estimated_change_at_a_relaxed_volume_eV": {"solution_energy": 0.02, "barrier": -0.05}, "at_the_top": {"neighbours": {"N": {"count": 3, "shortest_Å": 2.2, "mean_Å": 2.22}, "Si": {"count": 2, "shortest_Å": 2.59, "mean_Å": 2.73}, "Ta": {"count": 7, "shortest_Å": 2.83, "mean_Å": 3.18}}, "charge_e": null, "moment_μB": 0.0, "atoms_near": "N 0.13 -1.27 1.79; N 0.04 1.42 1.70; N -1.38 0.14 -1.76; Si 0.17 0.91 -2.42; N -0.08 -2.56 -0.68; Ta -1.46 0.14 2.43; Si 2.01 1.60 -1.27; Ta -2.98 -0.12 -0.35; Ta -1.36 -2.54 1.04; Ta 1.60 -2.57 0.75; Ta 1.47 0.03 2.75; N -2.90 0.88 1.28; N 1.27 3.04 -0.55; N 3.25 0.57 -0.66; Ta 1.61 2.78 1.50; Ta -1.60 -2.34 -2.15; Si 1.21 -0.92 -3.23"}, "moving_most_across_the_top": "N, 4.9 Å from the guest", "at_the_end": {"neighbours": {"N": {"count": 3, "shortest_Å": 2.18, "mean_Å": 2.21}, "Si": {"count": 2, "shortest_Å": 2.57, "mean_Å": 2.71}, "Ta": {"count": 6, "shortest_Å": 2.85, "mean_Å": 3.11}}, "charge_e": null, "moment_μB": 0.0}, "jump_Å": 2.11, "neighbours_left_behind": 7, "other_atoms_that_moved_over_1_Å": ["N 2.5", "N 1.5", "N 1.3", "Ta 1.3", "N 1.1"], "band": [[0.0, 0.0], [0.1, 0.46], [0.3, 0.48], [0.2, 1.29], [0.3, 1.23], [0.4, 1.01], [0.3, 1.0], [0.2, 0.73], [1.3, 1.38], [2.0, 1.72], [2.1, 0.91]], "other_bands'_tops_eV": ["3.39", "3.84", "3.98", "3.77 (unfinished)", "3.78 (unfinished)", "3.81 (unfinished)"], "moved_with_spin": false, "rise_in_the_cell's_pressure_from_start_to_top_GPa": 1.1}, "notes_on_the_results": {"doubts": ["The host settled by 0.9 eV around this guest, so its cell is no longer quite the one that other guests met."]}}, {"cell": 2, "solution_energy_eV": {"r²SCAN": -0.66, "PBEsol": -0.58, "RPBE": -0.28}, "barrier_eV": {"r²SCAN": 2.86, "PBEsol": 2.43, "RPBE": 2.44}, "top_over_the_element_eV": {"r²SCAN": 2.2, "PBEsol": 1.85, "RPBE": 2.17}, "end_over_start_eV": {"r²SCAN": 2.7, "PBEsol": 2.33, "RPBE": 2.38}, "log10_of_the_hop's_rate_per_s": {"100 °C": {"r²SCAN": -25.7, "PBEsol": -19.9, "RPBE": -20.1, "spread": 5.8}, "400 °C": {"r²SCAN": -8.2, "PBEsol": -5.0, "RPBE": -5.1, "spread": 3.2}}, "host_settled_in_another_run_by_eV": {"r²SCAN": 1.14}, "in_r²SCAN": {"start's_distance_from_the_void_Å": 0.3, "at_the_start": {"neighbours": {"N": {"count": 5, "shortest_Å": 2.11, "mean_Å": 2.22}, "Si": {"count": 1, "shortest_Å": 2.8, "mean_Å": 2.8}, "Ta": {"count": 7, "shortest_Å": 2.89, "mean_Å": 3.19}}, "charge_e": 1.72, "volume_Å³": 5.0, "moment_μB": 0.0, "atoms_near": "N -1.25 -1.57 -0.65; N -1.00 1.84 -0.66; N 1.22 -1.68 0.77; N 0.89 -0.69 -1.98; N 0.32 0.40 2.23; N 1.59 2.01 0.62; Si -0.71 -1.24 -2.41; Ta 2.32 0.42 1.67; Ta -0.50 -2.87 0.77; Ta 2.22 -1.90 -0.98; N -1.68 -1.78 2.03; Ta 0.98 2.78 -1.21; Si -1.55 1.57 -2.31; Ta -1.67 0.16 2.76; N -2.01 -0.03 -2.54; Si -2.34 2.21 0.41; N -1.71 2.14 2.03; Ta -3.22 -1.02 -0.50; Si 3.27 0.50 -1.14; Ta 0.27 2.74 2.23"}, "host_atoms_displaced_over_1_Å_at_the_start": {"N": 2}, "rise_in_the_cell's_pressure_on_insertion_GPa": 1.1, "estimated_change_at_a_relaxed_volume_eV": {"solution_energy": -0.01, "barrier": -0.02}, "at_the_top": {"neighbours": {"N": {"count": 3, "shortest_Å": 1.93, "mean_Å": 2.05}, "Si": {"count": 1, "shortest_Å": 2.48, "mean_Å": 2.48}, "Ta": {"count": 4, "shortest_Å": 2.62, "mean_Å": 2.78}}, "charge_e": 1.66, "volume_Å³": 5.0, "moment_μB": 0.0, "cell's_moment_μB": 0.3, "atoms_near": "N -0.64 -1.31 -1.26; N 0.62 1.41 -1.42; N -0.06 1.51 1.51; Si 2.28 -0.71 0.68; Ta -0.82 2.46 -0.37; Ta 0.60 -0.10 2.66; N -0.43 -2.13 1.74; Ta 0.54 -2.74 0.02; Ta -0.60 0.10 -2.92; N 2.85 0.99 0.79; N -2.74 1.65 0.15; Si -2.30 -1.68 -1.54; N -1.84 1.58 -2.25; N -1.33 -0.04 3.26; N 1.52 -1.18 -3.00; N -2.79 -2.22 0.09; Ta 2.19 0.84 -2.73"}, "moving_most_across_the_top": "the guest", "at_the_end": {"neighbours": {"N": {"count": 4, "shortest_Å": 1.94, "mean_Å": 2.16}, "Si": {"count": 1, "shortest_Å": 2.32, "mean_Å": 2.32}, "Ta": {"count": 7, "shortest_Å": 2.7, "mean_Å": 3.02}}, "charge_e": 1.66, "volume_Å³": 4.6, "moment_μB": 0.0}, "jump_Å": 2.72, "neighbours_left_behind": 9, "other_atoms_that_moved_over_1_Å": ["Si 1.6", "N 1.2"], "band": [[0.0, 0.0], [0.0, 0.08], [0.0, 0.16], [0.1, 0.38], [0.1, 1.01], [0.5, 1.34], [1.2, 2.5], [2.0, 2.94], [2.7, 2.76]], "other_bands'_tops_eV": ["3.20", "3.51 (unfinished)", "4.00 (unfinished)", "4.32 (unfinished)", "4.39 (unfinished)"], "moved_with_spin": false, "rise_in_the_cell's_pressure_from_start_to_top_GPa": 0.54}}, {"cell": 3, "solution_energy_eV": {"r²SCAN": -0.49, "PBEsol": -0.92, "RPBE": -0.45}, "barrier_eV": {"r²SCAN": 2.86, "PBEsol": 2.78, "RPBE": 2.67}, "top_over_the_element_eV": {"r²SCAN": 2.37, "PBEsol": 1.87, "RPBE": 2.23}, "end_over_start_eV": {"r²SCAN": 2.26, "PBEsol": 2.47, "RPBE": 2.19}, "log10_of_the_hop's_rate_per_s": {"100 °C": {"r²SCAN": -25.7, "PBEsol": -24.7, "RPBE": -23.2, "spread": 2.5}, "400 °C": {"r²SCAN": -8.2, "PBEsol": -7.7, "RPBE": -6.9, "spread": 1.3}}, "in_r²SCAN": {"start's_distance_from_the_void_Å": 1.8, "at_the_start": {"neighbours": {"N": {"count": 5, "shortest_Å": 1.98, "mean_Å": 2.17}, "Ta": {"count": 7, "shortest_Å": 2.86, "mean_Å": 3.2}}, "charge_e": 1.72, "volume_Å³": 5.2, "moment_μB": 0.0, "atoms_near": "N 0.44 0.35 1.90; N -1.27 -1.13 -1.21; N -1.02 1.52 -1.22; N 1.62 -1.37 -0.72; N 1.78 1.40 -0.49; Ta 0.74 1.62 -2.24; Ta 0.28 -2.21 -1.84; N 0.47 -0.26 -2.98; Ta 2.25 1.66 1.53; Ta -2.70 1.73 0.00; Ta 3.23 -0.01 -0.90; N -1.65 2.55 1.52; Ta -0.47 1.67 2.93; Ta -1.61 0.01 -3.08; Si -3.44 -0.57 0.44"}, "host_atoms_displaced_over_1_Å_at_the_start": {"N": 1, "Ta": 1}, "rise_in_the_cell's_pressure_on_insertion_GPa": 1.53, "estimated_change_at_a_relaxed_volume_eV": {"solution_energy": -0.06, "barrier": 0.03}, "at_the_top": {"neighbours": {"N": {"count": 5, "shortest_Å": 2.03, "mean_Å": 2.15}, "Ta": {"count": 6, "shortest_Å": 2.69, "mean_Å": 2.9}}, "charge_e": 1.7, "volume_Å³": 4.7, "moment_μB": 0.0, "atoms_near": "N -1.13 -0.31 -1.66; N 1.81 -0.54 -0.90; N -1.74 0.48 1.16; N 0.43 -1.53 1.56; N 0.23 2.23 -0.22; Ta 2.33 -0.41 1.28; Ta 0.66 -0.59 -2.60; Ta -0.59 -0.38 2.71; N 0.81 1.09 2.51; Ta -2.82 -0.29 -0.47; Ta -1.67 2.37 0.43; Ta 1.49 2.68 1.28; N 1.45 1.23 -2.97"}, "moving_most_across_the_top": "Si, 6.3 Å from the guest", "at_the_end": {"neighbours": {"N": {"count": 5, "shortest_Å": 2.03, "mean_Å": 2.15}, "Ta": {"count": 6, "shortest_Å": 2.69, "mean_Å": 2.9}}, "charge_e": 1.7, "volume_Å³": 4.7, "moment_μB": 0.0}, "jump_Å": 2.04, "neighbours_left_behind": 5, "other_atoms_that_moved_over_1_Å": ["Si 1.1", "N 1.1"], "band": [[0.0, 0.0], [0.0, 0.09], [0.1, 0.28], [0.2, 0.73], [1.5, 2.13], [2.0, 2.84], [2.0, 2.32]], "band's_warnings": ["neb_end_point"], "other_bands'_tops_eV": ["3.02", "6.43 (unfinished)"], "moved_with_spin": false, "rise_in_the_cell's_pressure_from_start_to_top_GPa": -0.45}}, {"cell": 3, "solution_energy_eV": {"r²SCAN": -0.8, "PBEsol": -0.94, "RPBE": -0.57}, "barrier_eV": {"r²SCAN": 1.34, "PBEsol": 1.0, "RPBE": 1.21}, "top_over_the_element_eV": {"r²SCAN": 0.54, "PBEsol": 0.06, "RPBE": 0.64}, "end_over_start_eV": {"r²SCAN": 1.18, "PBEsol": 0.9, "RPBE": 1.13}, "log10_of_the_hop's_rate_per_s": {"100 °C": {"r²SCAN": -5.2, "PBEsol": -0.6, "RPBE": -3.5, "spread": 4.6}, "400 °C": {"r²SCAN": 3.1, "PBEsol": 5.7, "RPBE": 4.1, "spread": 2.6}}, "in_r²SCAN": {"start's_distance_from_the_void_Å": 1.8, "at_the_start": {"neighbours": {"N": {"count": 4, "shortest_Å": 1.99, "mean_Å": 2.19}, "Si": {"count": 2, "shortest_Å": 2.56, "mean_Å": 2.56}, "Ta": {"count": 4, "shortest_Å": 2.84, "mean_Å": 3.07}}, "charge_e": 1.68, "volume_Å³": 5.0, "moment_μB": 0.0, "atoms_near": "N -0.37 -1.02 -1.67; N 0.52 -1.41 1.36; N -1.92 0.01 1.20; N 1.97 1.46 0.25; Si 0.44 2.42 -0.71; Si -0.81 -0.82 2.29; Ta -0.48 1.01 -2.61; Ta 1.43 -2.66 0.19; Ta -2.20 2.06 -0.42; N -0.36 0.63 3.18; N -2.56 0.63 -1.95; Si 3.09 0.51 1.16; N 3.07 -1.14 0.70; Ta 1.15 2.27 2.20; Si -3.02 -1.32 0.88; N -2.10 -2.73 0.63; N 2.29 0.49 2.69"}, "host_atoms_displaced_over_1_Å_at_the_start": {}, "rise_in_the_cell's_pressure_on_insertion_GPa": 1.05, "estimated_change_at_a_relaxed_volume_eV": {"solution_energy": -0.03, "barrier": 0.03}, "at_the_top": {"neighbours": {"N": {"count": 3, "shortest_Å": 2.06, "mean_Å": 2.32}, "Si": {"count": 2, "shortest_Å": 2.73, "mean_Å": 2.75}, "Ta": {"count": 5, "shortest_Å": 2.85, "mean_Å": 3.09}}, "charge_e": 1.69, "volume_Å³": 5.5, "moment_μB": 0.0, "atoms_near": "N 0.75 -0.66 1.81; N 0.02 -2.26 -0.63; N -0.17 2.01 1.56; N -2.40 -0.89 -0.34; N 0.35 -0.59 -2.59; N 2.14 1.61 -0.35; Si 1.45 -1.63 -1.64; N 2.50 -1.04 -0.38; Si 0.83 0.95 2.46; Ta 0.69 2.75 -0.36; Ta -1.11 -2.32 1.30; Ta -1.57 -1.70 -1.92; Si -0.58 0.93 -2.81; Si -1.78 2.47 0.71; Ta -2.68 1.19 -1.25; N -1.80 -1.10 2.60; N 0.50 2.28 -2.46; Ta 2.75 -1.07 1.90"}, "moving_most_across_the_top": "the guest", "at_the_end": {"neighbours": {"N": {"count": 5, "shortest_Å": 2.03, "mean_Å": 2.26}, "Si": {"count": 2, "shortest_Å": 2.47, "mean_Å": 2.63}, "Ta": {"count": 5, "shortest_Å": 2.83, "mean_Å": 3.12}}, "charge_e": 1.69, "volume_Å³": 5.2, "moment_μB": 0.0}, "jump_Å": 3.3, "neighbours_left_behind": 9, "other_atoms_that_moved_over_1_Å": ["N 1.3"], "band": [[0.0, 0.0], [0.1, 0.06], [0.2, 0.39], [0.2, 0.97], [0.2, 0.26], [0.4, 0.19], [1.0, 0.22], [1.5, 0.63], [2.0, 1.08], [2.7, 1.33], [3.3, 1.16]], "other_bands'_tops_eV": ["3.29 (unfinished)", "3.42 (unfinished)"], "proposed_paths_that_gave_no_band": 1, "moved_with_spin": false, "rise_in_the_cell's_pressure_from_start_to_top_GPa": -1.42}}], "run_times": ["a search for paths on the learned potential PET-MAD-S 1.6 (113 atoms): 3,612 s on 16 vCPUs (AMD EPYC).", "r²SCAN relaxations and elastic bands in our DFT code, for a guest in a void, 6 runs (113 atoms): 628 to 2,854 s each on 16 vCPUs (AMD EPYC, AMD EPYC 9R45, Intel Xeon).", "searches for saddles and their ends with a learned potential, and not DFT, 7 runs (113 atoms): 34 to 152 s each on one shared H100.", "r²SCAN relaxations and elastic bands in our DFT code, for a guest in a void, 13 runs (113 atoms): 16 to 159 s each on one H100.", "a search for paths on the learned potential PET-MAD-S 1.6, 3 runs (113 atoms): 1,153 to 2,234 s each on 4 vCPUs (AMD EPYC).", "searches for lower electronic states, and single points in r²SCAN, PBEsol and RPBE, in our DFT code, 10 runs (112 to 113 atoms): 39 to 134 s each on one H100.", "r²SCAN relaxation of an element's crystal in our DFT code (2 atoms): 7 s on 8 vCPUs (AMD EPYC).", "PBEsol relaxation of an element's crystal in our DFT code (2 atoms): 6 s on 8 vCPUs (AMD EPYC).", "RPBE relaxation of an element's crystal in our DFT code (2 atoms): 7 s on 8 vCPUs (AMD EPYC).", "searches for lower electronic states, and single points in r²SCAN, PBEsol and RPBE, in our DFT code, 2 runs (112 atoms): 42 to 57 s each on one H200."]}